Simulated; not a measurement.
{"material": "amorphous Si₅₄Na₃₀B₁₆ oxide", "nominal_atomic_percent": {"B": 6.48, "Na": 12.15, "O": 59.51, "Si": 21.86}, "how_its_cells_were_made": "The learned potential PET-MAD-S 1.6 cooled 6 melts of about 100 atoms (starting temperature 3800 to 4400 K) at 110 to 120 K/ps, with its pressure corrected to DFT's, to 45% of their starting temperature, and then to 300 K in a few ps. VASP, in r²SCAN+rVV10 without spin, then relaxed each glass's atoms and volume at 0 K. Springs kept the hot anions from pairing. So fast a quench leaves more disorder than a real glass has, and the composition may really crystallise or unmix.", "cell": "Number 6 of 6. One cell's values scatter about the glass's.", "atoms_in_the_cell": {"B": 7, "Na": 13, "O": 61, "Si": 22}, "structure": {"method": "A learned potential's quench, last relaxed in r²SCAN+rVV10 by our DFT code.", "cubic_cell_side_angstrom": 11.438, "positions_angstrom": {"B": [[4.72, 3.88, 5.65], [6.06, 4.55, 7.77], [6.45, 9.32, 6.62], [0.91, 0.68, 6.49], [7.45, 1.48, 6.55], [9.03, 8.43, 0.27], [6.86, 9.16, 4.31]], "Na": [[7.66, 6.73, 6.17], [8.52, 0.2, 2.63], [3.33, 5.29, 8.14], [3.8, 8.22, 5.0], [10.98, 2.9, 0.3], [9.21, 9.71, 6.27], [3.79, 11.27, 2.6], [1.56, 5.48, 0.46], [8.92, 4.95, 8.98], [4.03, 2.87, 0.19], [9.34, 8.77, 3.14], [9.1, 5.41, 0.64], [6.7, 8.19, 9.56]], "O": [[0.46, 6.62, 4.33], [7.31, 8.84, 7.48], [6.25, 1.51, 5.92], [2.55, 1.83, 3.25], [10.84, 3.11, 5.88], [8.05, 8.16, 1.17], [6.51, 8.42, 3.17], [10.3, 8.1, 0.66], [3.67, 3.05, 5.32], [3.09, 9.93, 7.29], [11.0, 0.5, 6.16], [1.26, 4.22, 3.41], [5.01, 4.04, 6.94], [10.33, 5.65, 6.21], [10.32, 10.39, 1.98], [7.27, 4.84, 7.4], [8.61, 1.6, 5.8], [5.1, 6.17, 2.48], [6.16, 8.65, 5.41], [4.01, 0.93, 7.41], [0.19, 7.94, 6.59], [5.54, 10.68, 10.57], [10.98, 6.78, 8.91], [7.48, 1.26, 7.91], [7.32, 1.03, 0.24], [10.51, 9.34, 8.47], [9.97, 1.98, 8.03], [3.35, 9.79, 0.38], [1.72, 3.14, 1.0], [5.55, 8.03, 0.69], [6.4, 3.51, 11.25], [7.77, 10.12, 4.34], [3.34, 9.12, 2.94], [3.7, 4.02, 2.48], [8.49, 2.55, 10.0], [1.36, 0.4, 7.74], [5.75, 10.53, 6.75], [1.83, 5.5, 9.7], [3.06, 5.95, 4.19], [4.85, 5.58, 11.35], [1.6, 8.45, 8.77], [1.14, 8.95, 1.38], [6.57, 10.4, 1.47], [5.27, 4.64, 4.63], [3.11, 11.23, 9.63], [1.39, 4.83, 5.99], [3.59, 7.32, 7.2], [8.78, 9.08, 10.52], [4.79, 0.97, 1.04], [1.7, 1.23, 5.55], [3.08, 7.21, 1.05], [4.15, 0.47, 4.88], [4.11, 8.8, 9.43], [10.83, 4.91, 10.73], [9.18, 11.4, 9.48], [11.39, 4.32, 8.21], [11.15, 10.23, 10.88], [8.78, 3.13, 1.11], [7.43, 5.92, 10.53], [9.5, 7.79, 5.02], [5.51, 4.68, 9.06]], "Si": [[4.63, 6.72, 1.01], [6.62, 8.8, 1.63], [8.75, 1.41, 8.92], [10.09, 1.82, 6.43], [5.97, 0.14, 0.46], [2.73, 8.79, 1.53], [6.17, 4.98, 10.53], [2.9, 11.35, 8.04], [11.15, 9.54, 0.95], [4.02, 10.11, 10.4], [3.03, 1.67, 4.79], [2.23, 3.25, 2.47], [11.36, 4.47, 6.62], [0.14, 8.1, 8.21], [7.76, 2.6, 0.06], [9.94, 10.03, 9.82], [0.28, 5.37, 9.49], [10.79, 7.05, 5.49], [4.3, 5.17, 3.44], [5.07, 0.43, 6.26], [3.12, 8.49, 8.13], [1.54, 5.42, 4.47]]}}, "density": {"method": "The volume that VASP's r²SCAN+rVV10 gave after the learned potential's quench.", "known_error": "It was 4% from the measured density (root mean square) in 45 oxide glasses and dense films.", "g_per_cm3": 2.18}, "thermal_conductivity": {"method": "Calculated by the harmonic theory of Allen and Feldman, in r²SCAN+rVV10 without spin, by our plane-wave PAW DFT code. That relaxed the cell's atoms again at its volume, to 0.003 eV/Å, and found its force constants by perturbation theory, at 500 eV and Γ. They were interpolated to 4×4×4 wavevectors, with the long-ranged forces of the Born charges. A mode's diffusivity sums its couplings to the others by the heat flux, and we gave that sum's delta function a Gaussian's standard deviation of 1.3 meV, which is four spacings of the lower half of the modes. The modes have Bose–Einstein statistics, and the structure is frozen at every temperature. Anharmonicity, the long free paths of sound waves, any electrons' heat and a film's interfaces are left out.", "known_error": "It usually reads low, and it failed its check on films. For about 55 bulk oxide glasses at room temperature, it gave a median 0.8 of the measured value, and 0.65 to 1.1 for eight in ten. About a quarter of those were measured as diffusivities, which we multiplied by our own heat capacities. For 19 oxide and nitride films the median was 0.8 too, but that range was 0.5 to 1.6, and it predicted the changes between one laboratory's films no better than assuming none. In–Zn and In–Ga–Zn oxides read 0.45 to 0.75, and no oxide of Hf or Zr could be checked. Other temperatures are nearly unchecked, and the cold values can be much lower still, as Si₃N₄'s was at 100 K.", "at_300_k_w_per_m_k": 0.633, "along_x_y_and_z_at_300_k_w_per_m_k": [0.717, 0.556, 0.626], "by_temperature_w_per_m_k": {"100 K": 0.352, "150 K": 0.463, "200 K": 0.537, "250 K": 0.592, "300 K": 0.633, "400 K": 0.691, "500 K": 0.728, "600 K": 0.754}}, "dielectric_response": {"method": "Perturbation theory in r²SCAN+rVV10 by our DFT code, on a shifted 2×2×2 mesh, with the ions' part from the harmonic modes at Γ. One soft mode can dominate that part in a cell.", "known_error": "These weren't themselves checked against measurements. In 356 oxide cells both constants were a median 2% above those of a method in VASP, whose static constant erred by about 25% against measured oxides. That one was 1.6 to 1.8 times too high for five of nine films with much La or Zr, and only 0.4 to 0.6 of the four highest measured constants, those of Nb₂O₅, SrTa₂O₆, LaLuO₃ and a bismuth borate.", "electronic_dielectric_constant": 2.14, "static_dielectric_constant": 4.87, "mean_born_charges_e": {"B": 2.07, "Na": 1.06, "O": -1.55, "Si": 3.01}}, "run_times": ["r²SCAN+rVV10 relaxation, perturbation theory with a field and Allen–Feldman sums in our DFT code (103 atoms): 477 s on 16 vCPUs (AMD EPYC)."]}